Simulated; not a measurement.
{"formula": "Ca2ScZn3", "space_group": "Cmmm", "property": "optical response and colour of a metal", "method": {"name": "r²SCAN", "program": "dft", "known_error": "In our tests on 21 metals, its reflectance near 633 nm missed the measured one by 4 percentage points in the median, but by 19 to 28 in copper, TiN and AuAl₂, and in an earlier test by 38 in VN."}, "notes": ["The spectrum is that of independent particles, without local fields or spin–orbit coupling. The free electrons' damping isn't calculated, but taken as 0.1 eV. The transitions between bands are smeared by 0.1 eV, and their lifetimes, which would smooth peaks and dips, are left out.", "A reflectance is a flat surface's at normal incidence, and the colour is that of its mirror reflection in daylight. They and ε are means over polarisations. The film is free-standing and has that mean ε, and the sunlight is AM1.5G. The sphere is far smaller than the wavelength, and a value for a range is a mean over photon energy. The dip is the lowest clear local minimum from 390 to 750 nm, and its place is only rough.", "The lowest plasmon is taken as the first energy at which ε₁ rises through zero with an ε₂ under 2, or under 5 if that zero is sharp. The strongest peak of energy loss can lie far higher. Over 8 eV ε₁ often grazes zero, so the plasmon can be many eV wide, and another zero could have counted. Its energy hasn't been tested against measurement."], "values": {"unscreened_plasma_energy_of_free_electrons_eV": 4.14, "least_unscreened_plasma_energy_over_polarisations_eV": 3.31, "polarisation_of_plasmon_and_onset": "along b", "lowest_plasmon_eV": 12.18, "interband_onset_eV": null, "reflectance_percent": {"450 nm": 51, "550 nm": 46, "633 nm": 51, "650 nm": 52}, "permittivity_at_633_nm": {"ε1": -3.2, "ε2": 11}, "dip_in_reflectance": {"wavelength_nm": 550, "reflectance_percent": 46}, "interband_ε2": {"0.5 eV": 45, "0.75 eV": 24, "1 eV": 26, "1.25 eV": 18, "1.5 eV": 14, "2 eV": 11, "3 eV": 9.3, "5 eV": 4.8}, "plasmonic_quality_−ε1/ε2_at_633_nm": 0.29, "colour_CIELAB": {"L*": 75, "a*": 3, "b*": -3, "C*": 4}, "sunlight_absorbed_by_an_opaque_piece_percent": 39, "daylight_through_a_10_nm_film_percent": 36, "width_of_hyperbolic_range_eV": 0.0, "absorption_of_a_small_sphere_in_water_um2_per_um3": {"400 to 700 nm": 24, "700 to 1350 nm": 7.7}, "mean_interband_ε2_from_800_to_2500_nm": 24}, "structure": {"cell": {"a": 4.989, "b": 15.065, "c": 7.059}, "sites": [["Ca", "2a", 0, 0, 0], ["Ca", "2d", 0, 0, 0.5], ["Ca", "4i", 0, 0.3351, 0], ["Sc", "4j", 0, 0.3338, 0.5], ["Zn", "4l", 0, 0.5, 0.2752], ["Zn", "8n", 0, 0.1747, 0.2876]], "relaxed_in": "r²SCAN", "starting_structure": "a calculated one from the Alexandria database"}, "ground_state": {"method": "r²SCAN", "program": "dft", "energy_above_hull_meV_per_atom": 33, "magnetic_order": "none"}, "notes_on_the_results": {"notes": ["The free electrons' plasma energy is 4.14 eV (4.4 along a, 4.6 along b and 3.3 along c). The plasmon is given for light polarised along b, where the crystal conducts best. With the transitions between bands, the lowest plasmon lies at 12.18 eV, where that polarisation's ε₁ rises through zero and ε₂, with the free electrons' part, is 0.23.", "For light polarised along b, the ε₂ of the transitions between bands is already over 1 at 0.3 eV, the lowest energy that is looked at, so no onset is given. A clear window, in which it stays under 1 just above the plasmon, is looked for only where the plasmon lies under 5 eV.", "At 633 nm, depending on the polarisation, it reflects 48% along a, 49% along b and 56% along c, a contrast of 8 points.", "The absorption of a small sphere of it in water has no strong, clear peak between 0.5 and 5 eV, but rises to 101 μm² per μm³ by 5 eV. The sphere's plasmon needs ε₁ near −3.5 and a small ε₂.", "From 3.67 eV to 3.92 eV, ε₁ is negative for one polarisation and positive for another, and that is the widest of several such stretches. But to count as hyperbolic it has to be larger in size than ε₂ in both, and no such range is 0.05 eV wide. Within that stretch it comes nearest at 3.80 eV, where ε is −2.6 + 5.2i along a, −1.7 + 5.8i along b and 0.69 + 7.1i along c."]}, "run_times": {"this_property": ["r²SCAN single point with independent-particle optics (12 atoms, 216 k-points, 108-point k-mesh for the optics, 174 bands, k·p interpolation between the k-points): 2.2 min on 4 vCPUs (AMD EPYC)."]}}